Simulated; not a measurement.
{"formula": "La3Ga3Si", "space_group": "Imm2", "property": "orbital make-up of the electronic states", "method": {"name": "r²SCAN, with Löwdin's projections of the states", "program": "our DFT code", "known_error": "In our tests on 61 crystals, our DFT code and VASP agreed within 0.05 eV on a centre and 1 point on a share nine times in ten, but another choice of orbitals often changes a share by 10 to 60% of itself, and typically moves a centre by 0.1 eV, or by 0.3 for an early metal's d and 0.7 for a metal's p."}, "notes": ["Our DFT code projects the states on free atoms' orbitals, made orthogonal by Löwdin's method, and our own script averages over energy, so counts and shares are approximate.", "A shell's centre is the mean energy of the middle 80% of its filled states, over all its element's atoms, and its marks are the means around their 10% and 90% points. Its count includes its share of the bonds, so a formally empty shell has one too.", "Energies are from the Fermi level, and states are counted down to −12 eV, or −17 for La 5d, Ga 4s, Ga 4p and Si 3p. A shell may have gaps between its marks, so its centre is a mean and needn't be a level. Weight in a distant band can pull a mark far out, and the centre too.", "Densities of states are of both spins, and are converged to about 5%, except beside narrow peaks and in dips. Those at the Fermi level are averaged over about 0.1 eV, so beside a steep edge they take in its tail.", "The rest of the states lies in shells that aren't named, such as most elements' outer s, or in no orbital, as between the atoms. Most metals' empty p shells aren't projected on, so their neighbours' counts and shares take in part of that weight.", "The d shell of La is wide enough to take in part of the neighbours' states, so its weight in the filled states and at the Fermi level can be too high.", "The f shell of La is empty in the free atom, so its count is mixed in from other states, and its weight in the filled states and at the Fermi level depends much on the projection."], "caution": "The crystal's structure or ground state is in some doubt; see the notes after the results.", "values": {"filled_shells": {"La 5d": {"electrons_per_atom": 2.1, "centre_eV": -1.57, "lower_mark_eV": -6.0, "upper_mark_eV": -0.2}, "La 4f": {"electrons_per_atom": 0.1, "centre_eV": -1.29, "lower_mark_eV": -4.5, "upper_mark_eV": -0.2}, "Ga 4s": {"electrons_per_atom": 1.1, "centre_eV": -6.22, "lower_mark_eV": -8.6, "upper_mark_eV": -2.8}, "Ga 4p": {"electrons_per_atom": 2.2, "centre_eV": -2.03, "lower_mark_eV": -6.5, "upper_mark_eV": -0.5}, "Si 3p": {"electrons_per_atom": 2.8, "centre_eV": -2.75, "lower_mark_eV": -6.4, "upper_mark_eV": -1.0}}, "states_at_the_fermi_level_per_eV_per_atom": 0.63, "mean_states_per_eV_per_atom_in_ranges_from_the_fermi_level": {"−1.5 to 0 eV": 0.78, "−0.3 to 0 eV": 0.66, "0 to 0.3 eV": 0.56, "0 to 1.5 eV": 0.55}, "shares_at_the_fermi_level_percent": {"La 5d": 66, "Ga 4p": 19, "La 4f": 5, "Si 3p": 3, "Ga 4s": 1, "the rest": 6}, "states_at_the_fermi_level_per_eV_per_atom_of_its_element": {"La 5d": 0.97, "La 4f": 0.069, "Ga 4s": 0.012, "Ga 4p": 0.29, "Si 3p": 0.13}}, "structure": {"cell": {"a": 4.197, "b": 4.519, "c": 19.041}, "sites": [["La", "2a", 0, 0, 0], ["La", "2a", 0, 0, 0.3694], ["La", "2b", 0, 0.5, 0.6813], ["Ga", "2a", 0, 0, 0.5462], ["Ga", "2a", 0, 0, 0.8207], ["Ga", "2b", 0, 0.5, 0.248], ["Si", "2b", 0, 0.5, 0.1199]], "relaxed_in": "r²SCAN", "starting_structure": "a calculated one from the Alexandria database"}, "ground_state": {"method": "r²SCAN", "program": "our DFT code", "energy_above_hull_meV_per_atom": 25, "magnetic_order": "ferromagnetic", "kind_of_order_is_decided_in_this_method": false}, "notes_on_the_results": {"notes": ["Within 1.5 eV of the Fermi level the density of states, per eV and atom and averaged over about 0.1 eV, is highest (1.23) at −0.80 eV. It stays above half of that from −1.38 to +0.08 eV. Within 1.5 eV of the Fermi level it is lowest (0.39) at +0.40 eV.", "The remaining notes are on the crystal's structure and ground state.", "The magnetic order is undecided, since a rougher run with opposed spins, which are slight within the atomic spheres, ended near or below parallel spins and wasn't followed up. DFT often gives a metal weak moments that the real one lacks, so this one's may not be real."]}, "run_times": {"this_property": ["Our DFT code, r²SCAN single point with density of states, 2 runs (7 atoms, 9×9×9 k-mesh, 16×16×16 k-mesh for the density of states, spin-polarised): 2.8 to 6.1 min each on 16 vCPUs (AMD EPYC)."]}}